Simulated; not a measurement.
{"formula": "NiZr2Se4", "space_group": "Cm", "property": "band gap", "method": {"name": "HSE06, without phonons or spin–orbit coupling, but for the values that name the coupling", "program": "dft", "known_error": "In our tests on eight compounds of Cr, Fe, Co or Ni without moments, HSE06's gap was always wider than the measured one, by 0.5 to 2.3 eV, about as much as it lay above plain r²SCAN's."}, "notes": ["The change that spin–orbit coupling makes to the gap is from HSE06 made self-consistent with it.", "Coordinates of k are in the reciprocal axes of the conventional cell."], "caution": "The crystal's structure or ground state is in some doubt; see the notes after the results.", "values": {"band_gap_eV": 0.39, "gap_type": "indirect", "valence_top_at": "Γ", "conduction_bottom_at": "zone-boundary point k = (0.5, 0.5, −0.5)", "least_direct_gap_eV": 0.45, "least_direct_gap_at": "Γ", "band_gap_with_spin_orbit_eV": 0.34, "least_direct_gap_with_spin_orbit_eV": 0.4}, "structure": {"cell": {"a": 13.854, "b": 3.838, "c": 6.556, "beta": 118.19}, "sites": [["Ni", "2a", 0, 0, 0], ["Zr", "2a", 0.1734, 0, 0.4969], ["Zr", "2a", 0.6612, 0, 0.0016], ["Se", "2a", 0.039, 0, 0.6934], ["Se", "2a", 0.2972, 0, 0.2912], ["Se", "2a", 0.5348, 0, 0.2148], ["Se", "2a", 0.7986, 0, 0.7973]], "relaxed_in": "r²SCAN", "starting_structure": "a guess, made by putting other elements into another crystal's structure, and relaxing or resizing it with learned potentials"}, "ground_state": {"method": "r²SCAN", "program": "dft", "energy_above_hull_meV_per_atom": 27, "band_gap_eV": 0.0, "magnetic_order": "none"}, "notes_on_the_results": {"notes": ["The remaining notes are on the crystal's structure and ground state.", "The ground state's bands, in r²SCAN, touch or overlap only slightly, and that functional can close a real gap."]}, "run_times": {"this_property": ["HSE06 single point with band energies, 4 runs (7 atoms): from 25 s (80 k-points, bands at 5 k-points) to 34 s (108 k-points, bands at 5 k-points) on 16 vCPUs (AMD EPYC), summing to 2.0 min.", "HSE06 single point, 2 runs (7 atoms): 22 s (108 k-points) and 23 s (80 k-points) on 16 vCPUs (AMD EPYC).", "r²SCAN+SOC single point with band energies (7 atoms, 200 k-points, with a search for the band edges over many further k-points): 21 s on 16 vCPUs (AMD EPYC).", "HSE06+SOC single point with band energies, 3 runs (7 atoms, 80 k-points): from 3.9 min (bands at 3 k-points) to 4.5 min (bands at 9 k-points) on 16 vCPUs (AMD EPYC), summing to 13 min.", "Together these used 4.2 vCPU-hours."]}}